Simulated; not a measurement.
{"formula": "Sc2Pt3CuSi4", "space_group": "P-4m2", "property": "optical response and colour of a metal", "method": {"name": "r²SCAN", "program": "dft", "known_error": "In our tests on 21 metals, its reflectance near 633 nm missed the measured one by 4 percentage points in the median, but by 19 to 28 in copper, TiN and AuAl₂, and in an earlier test by 38 in VN."}, "notes": ["The spectrum is that of independent particles, without local fields or spin–orbit coupling. The free electrons' damping isn't calculated, but taken as 0.1 eV. The transitions between bands are smeared by 0.1 eV, and their lifetimes, which would smooth peaks and dips, are left out.", "A reflectance is a flat surface's at normal incidence, and the colour is that of its mirror reflection in daylight. They and ε are means over polarisations. The film is free-standing and has that mean ε, and the sunlight is AM1.5G. The sphere is far smaller than the wavelength, and a value for a range is a mean over photon energy. The dip is the lowest clear local minimum from 390 to 750 nm, and its place is only rough.", "The lowest plasmon is taken as the first energy at which ε₁ rises through zero with an ε₂ under 2, or under 5 if that zero is sharp. The strongest peak of energy loss can lie far higher. Over 8 eV ε₁ often grazes zero, so the plasmon can be many eV wide, and another zero could have counted. Its energy hasn't been tested against measurement."], "structure": {"cell": {"a": 3.9, "c": 10.433}, "sites": [["Sc", "2g", 0, 0.5, 0.2306], ["Pt", "1a", 0, 0, 0], ["Pt", "2g", 0, 0.5, 0.6368], ["Cu", "1b", 0.5, 0.5, 0], ["Si", "1c", 0.5, 0.5, 0.5], ["Si", "1d", 0, 0, 0.5], ["Si", "2g", 0, 0.5, 0.8623]], "relaxed_in": "r²SCAN", "starting_structure": "a calculated one from the Alexandria database"}, "values": {"unscreened_plasma_energy_of_free_electrons_eV": 4.75, "least_unscreened_plasma_energy_over_polarisations_eV": 4.63, "polarisation_of_plasmon_and_onset": "none, as they are those of the mean ε", "lowest_plasmon_eV": 19.53, "interband_onset_eV": null, "reflectance_percent": {"450 nm": 44, "550 nm": 41, "633 nm": 45, "650 nm": 46}, "permittivity_at_633_nm": {"ε1": 0.21, "ε2": 11}, "dip_in_reflectance": {"wavelength_nm": 550, "reflectance_percent": 41}, "interband_ε2": {"0.5 eV": 46, "0.75 eV": 30, "1 eV": 23, "1.25 eV": 23, "1.5 eV": 18, "2 eV": 11, "3 eV": 13, "5 eV": 6.9}, "colour_CIELAB": {"L*": 71, "a*": 3, "b*": -2, "C*": 4}, "sunlight_absorbed_by_an_opaque_piece_percent": 44, "daylight_through_a_10_nm_film_percent": 36, "width_of_hyperbolic_range_eV": 0.0, "absorption_of_a_small_sphere_in_water_um2_per_um3": {"400 to 700 nm": 17, "700 to 1350 nm": 7.4}, "mean_interband_ε2_from_800_to_2500_nm": 26}, "ground_state": {"method": "r²SCAN", "program": "dft", "energy_above_hull_meV_per_atom": 2, "magnetic_order": "none"}, "notes_on_the_results": {"notes": ["The free electrons' plasma energy is 4.75 eV (4.8 across c and 4.6 along c). The mean ε₁ first rises through zero at 1.94 eV, but with an ε₂ of 11 that is too damped to count as a plasmon. The lowest zero that is sharp, or has little loss, is the plasmon at 19.53 eV.", "Up to 8 eV, the mean ε₂ of the transitions between bands has a local peak of 14 at 2.8 eV. It is already over 1 at 0.3 eV, the lowest energy that is looked at, so no onset is given. A clear window, in which it stays under 1 just above the plasmon, is looked for only where the plasmon lies under 5 eV.", "At 633 nm, by axis, ε is 1.8 + 12i across c and −3.0 + 11i along c. Depending on the polarisation, it reflects 42% across c and 50% along c, a contrast of 8 points.", "The absorption of a small sphere of it in water has no strong, clear peak between 0.5 and 5 eV, but rises to 57 μm² per μm³ by 5 eV. The sphere's plasmon needs ε₁ near −3.5 and a small ε₂.", "From 4.64 eV to 5.31 eV, ε₁ is negative for one polarisation and positive for another, and that is the widest of several such stretches. But to count as hyperbolic it has to be larger in size than ε₂ in both, and no such range is 0.05 eV wide. Within that stretch it comes nearest at 4.92 eV, where ε is 0.95 + 6.7i across c and −0.99 + 7.7i along c."]}, "run_times": {"this_property": ["r²SCAN single point with independent-particle optics (10 atoms, 384 k-points, 74 empty bands, k·p interpolation between the k-points): 34 min on 4 vCPUs (AMD EPYC)."]}}